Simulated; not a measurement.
{"formula": "K3CuNi2F9", "space_group": "C2/m", "property": "effective masses", "method": {"name": "r²SCAN+U without spin–orbit coupling or phonons, as the bare bands' conductivity masses, averaged over each edge's carriers at 300 K", "program": "The DFT code and BoltzTraP2 26.3.1"}, "notes": ["A carrier's mass is the harmonic mean over directions.", "The distance to the next band is the least at one k-point, among the states within 0.1 eV of the edge.", "The moments are held in their order, which a real crystal may have lost at 300 K. Another order, even of nearly the same energy, can halve or double a heavy mass.", "Values are capped at 50 mₑ. A heavier mass is only rough, and the interpolation's noise can make it far too light.", "These masses can depend strongly on the U, and with the same U two codes differed by a quarter in one of our tests. Real carriers in such a crystal may hop as small polarons, which are left out.", "The remaining notes are on the crystal's structure and ground state.", "r²SCAN+U can choose the wrong magnetic order, or give one to a crystal that really has none."], "caution": "Some of these results are doubtful; see the notes after them.", "structure": {"cell": {"a": 9.994, "b": 5.598, "c": 6.969, "beta": 92.36}, "sites": [["K", "2a", 0, 0, 0], ["K", "4i", 0.3298, 0, 0.6675], ["Cu", "2c", 0, 0, 0.5], ["Ni", "4i", 0.3374, 0, 0.1657], ["F", "2b", 0, 0.5, 0], ["F", "4e", 0.25, 0.25, 0], ["F", "4i", 0.1829, 0, 0.3306], ["F", "8j", 0.0748, 0.2446, 0.6677]], "relaxed_in": "r²SCAN+U (U = 2.4 eV on Ni)", "starting_structure": "a calculated one from the Alexandria database"}, "values": {"electron_mass_mₑ": 4.1, "electron_masses_by_direction_mₑ": {"along b": 1.9, "along c": 5.4, "normal to the bc plane": "over 50"}, "electron_density_of_states_mass_mₑ": 4.7, "effective_density_of_conduction_states_at_300_K_per_cm3": 2.5e+20, "distance_to_the_next_conduction_band_of_its_spin_eV": 2.57, "hole_mass_mₑ": 29, "hole_masses_by_direction_mₑ": {"at 2° from [10−1]": 20, "along b": 22, "at 18° from [101]": "over 50"}, "hole_density_of_states_mass_mₑ": 14, "effective_density_of_valence_states_at_300_K_per_cm3": 1.4e+21, "distance_to_the_next_valence_band_of_its_spin_eV": 0.46}, "ground_state": {"method": "r²SCAN+U", "program": "dft", "energy_above_hull_meV_per_atom": 11, "magnetic_order": "antiferromagnetic"}, "notes_on_the_results": {"notes": ["Electrons: 1.86 mₑ along b, 5.36 along c and 340 normal to the bc plane, with a harmonic mean of 4.12. Their density-of-states mass, with all bands and valleys, is 4.66 mₑ. At the edge's own wavevector, the next band of its spin lies 2.65 eV higher. Among the states within 0.1 eV of the edge, that vertical distance falls to about 2.57 eV.", "Holes: 19.6 mₑ at 2° from [10−1], 22.5 along b and 110 at 18° from [101], with a harmonic mean of 28.6. Their density-of-states mass, with all bands and valleys, is 14.4 mₑ. At the edge's own wavevector, the next band of its spin lies 0.64 eV lower. Among the states within 0.1 eV of the edge, that vertical distance falls to about 0.46 eV.", "The gap of these bands, 1.19 eV, is well under HSE06's, 4.31, but HSE06 can overstate the gaps of such compounds, so either may be the nearer.", "The magnetic cell is twice as large as the crystal's primitive cell. That folds the bands, so the next band can be the same one, brought from another wavevector.", "The remaining notes are on the crystal's structure and ground state.", "The crystal's relaxation began in space group P-3m1 with 15 atoms in the primitive cell, and didn't keep that symmetry.", "The crystal has moments on Cu, which has no U, and in our tests on such compounds the gap in r²SCAN+U was typically a third of HSE06's."], "on_the_method": {"known_error": "We have no test on magnets or on bands as narrow as its electrons' and holes', whose masses depend strongly on the functional and the U, and whose real carriers often hop as small polarons."}}, "run_times": {"this_property": ["r²SCAN+U single point with band energies, 5 runs (30 atoms, 144 k-points, spin-polarised): from 98 s (bands at 84 k-points) to 5.6 min (bands at 320 k-points) on 16 vCPUs (Intel Xeon), summing to 15 min.", "BoltzTraP2, band interpolation and Boltzmann transport (30 atoms, 4 bands, 300 irreducible k-points): 3 s on 4 vCPUs (AMD EPYC).", "Together these used 4.0 vCPU-hours."]}}